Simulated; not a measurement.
{"film": "amorphous InGaZnO₄ of low density (5.24 g/cm³)", "defect": "an oxygen vacancy", "method": "Plane-wave PAW DFT in VASP 6.6.1, with the potentials In_d, Ga_d_GW, Zn, O and H, at 450 eV, in a periodic amorphous cell of about 72 metal atoms, made self-consistent at the one k-point (¼, ¼, ¼). Each run begins with a rough one in PBEsol, which in a charged cell gives a BRMIX warning, as it starts from neutral atoms. Every run is a single point at a structure that r²SCAN relaxed in our DFT code, in a cell that a learned potential had quenched. A defect's structure is a minimum from a search about one site. It needn't be the lowest there, nor its charge the stable one. The cell has one defect for about 100 O, and a uniform background cancels any charge. Its O are matched to the perfect film's by the least movement, which also names any vacant site, and a distance from the defect is from the nearest of that site and its H. r²SCAN and LAK are meta-GGAs, and HSE06 is a screened hybrid. A hyperfine coupling, as ESR or ENDOR sees it, is between the cell's one unpaired electron and a nucleus, with the atoms at rest, scalar relativity and no spin–orbit coupling. It has an isotropic (Fermi contact) part and a dipolar one, and its principal values include both. The core's polarisation is included for O, and left out for the metals. The nuclear g-factors are 5.586 for ¹H, −0.758 for ¹⁷O, 1.231 for ¹¹⁵In, 1.344 for ⁶⁹Ga and 0.350 for ⁶⁷Zn, from PySCF's table. An atom's spin is that within its own sphere, so the atoms' spins add up to less than one, and H's small sphere holds only about 37% of a neutral H atom's. The spread is the share of the atoms over which the spin lies, by the participation ratio of their spins' sizes. The pattern's standard deviation is that in field of all the ESR lines together, resolved splittings included, from the couplings of all the cell's In, Ga and H, taken as those isotopes, over all directions, at a g of 2 and in a much greater field. It isn't one line's width, and where one nucleus gives most of it, ESR may see separate lines. In, Ga and Zn count as bonded to O within 2.65, 2.35 and 2.5 Å, and to H within 2.45, 2.2 and 2.25, and H to O within 1.3.", "film's_making": "The film is modelled by 8 cubic, periodic and stoichiometric cells of 168 atoms, with no surface and no hydrogen of their own. A learned potential cooled each from a melt, at 10 K/ps from 1,900 to 700 K, in a swollen box that it then released, which left it less dense, with wider voids. r²SCAN relaxed the cells to zero pressure, though a cube keeps a shear stress of about 1 GPa, and aged them: it put a vacancy (neutral, and +2) or a proton at each O, or a hydride beside each metal atom, relaxed, undid that and relaxed again, and kept any form that was over 0.04 eV lower with no O–O or metal–metal bond. A wider search can still find lower ones. A sputtered or ALD film isn't made so, and its structure may differ.", "known_errors": "Such a form is almost never the stable one, and many sites have none. Of about 2,100, 99% lay over the mean of the two neighbouring charges in HSE06, and a neutral H atom by 1.7 to 3.2 eV. In eight small radicals in r²SCAN, each element's largest principal values were on average within 3% of those of PySCF with all electrons. In another, whose spin lies in a p orbital of O, r²SCAN's isotropic part there was 50% too large, and HSE06's 4%. At a Zn with spin in its d shell, the core's term that is left out can exceed the isotropic coupling. In six defects' cells in r²SCAN, four k-points moved the largest isotropic coupling by at most 3%, though in three the gap closed, so a larger cell, which wasn't tried, might not hold the electron so. LAK's and HSE06's values are at r²SCAN's structure, and would differ at their own. No second code has repeated a film.", "lab_check": "Against the largest principal values at ten nuclei, of interstitial Zn in ZnSe, H in CaF₂, muonium in MgO and the radicals ZnH, GaO and InO, HSE06's median miss was 5%, with eight within 30%, which passes our bars of 15% and three quarters. r²SCAN's was 5%, and LAK's 6%. But the only Ga and In among them, in GaO and InO, were 46 and 68% too small in HSE06, 30 and 44% in r²SCAN, and 10 and 12% in LAK. We found no measured coupling of a vacancy, or in a film.", "series": "Hyperfine couplings: oxygen vacancies in amorphous InGaZnO₄ of low density (5.24 g/cm³)", "cell": {"name": "cell 5, site 109", "atoms_with_no_defect": "In24 Ga24 Zn24 O96", "side_Å": 13.19, "film's_density_g/cm³": 5.24}, "charge": "+1", "metals_about_the_vacant_site_in_the_perfect_film": "Ga2Zn", "atoms_within_4_Å_of_the_defect_or_described_below,_by_their_numbers_in_this_cell,_xyz_in_Å": "the vacant site: 0.00 0.00 0.00; Ga 27: -0.05 1.20 -1.01; Ga 33: 1.66 -0.74 -0.05; Zn 67: -1.20 -1.62 -0.23; O 93: -1.38 0.08 -1.53; O 87: 0.64 -2.16 0.56; O 132: -0.27 2.78 -0.04; O 140: 2.01 -0.89 -1.85; O 147: -2.35 1.35 1.43; O 101: 2.84 -0.03 1.19; Zn 62: -0.79 2.27 1.94; O 116: 0.75 1.80 -2.53; O 113: -3.02 -1.54 0.27; O 146: -0.93 -2.78 -1.78; O 80: 1.05 2.25 2.50; Ga 26: -3.57 0.15 0.78; Zn 52: 2.24 0.62 -2.97; Ga 43: 2.52 1.10 2.68; Zn 63: -3.16 0.82 -2.23; Ga 45: 2.54 -2.44 -2.84; In 16: 4.77 -1.15 1.08", "about_this_form": ["The perfect film here is a lower form of the cell, to which the search for this defect led."], "electrons": "one more than O²⁻, OH⁻, H⁻ and H₂ need", "spin's_spread": {"r²SCAN": 0.053, "LAK": 0.053, "HSE06": 0.046}, "atom_with_the_most_spin_in_its_sphere": {"r²SCAN": "Ga 27", "LAK": "Ga 27", "HSE06": "Ga 27"}, "nuclei,_which_are_any_H_and_the_atoms_with_the_most_spin_or_contact_density": [{"nucleus": "⁶⁹Ga of atom 27", "neighbours": "O at 1.82, 1.82 and 1.87 Å; nearest metal Ga at 2.77 Å", "from_the_defect_Å": 1.57, "in_the_perfect_film": "O at 1.79, 1.81, 1.83 and 1.88 Å; nearest metal Zn at 2.66 Å", "moved_from_there_Å": 0.4, "spin_in_s,_p_and_d": {"r²SCAN": "0.046 0.087 0.018", "LAK": "0.047 0.087 0.018", "HSE06": "0.050 0.093 0.020"}, "isotropic_coupling_MHz": {"r²SCAN": 856, "LAK": 867, "HSE06": 907}, "principal_values_MHz": {"r²SCAN": [791, 797, 980], "LAK": [798, 803, 999], "HSE06": [840, 845, 1037]}}, {"nucleus": "⁶⁹Ga of atom 33", "neighbours": "O at 1.84, 1.85 and 1.85 Å; nearest metal Ga at 2.77 Å", "from_the_defect_Å": 1.82, "in_the_perfect_film": "O at 1.85, 1.85, 1.87 and 1.89 Å; nearest metal Zn at 2.82 Å", "moved_from_there_Å": 0.15, "spin_in_s,_p_and_d": {"r²SCAN": "0.032 0.065 0.019", "LAK": "0.031 0.064 0.019", "HSE06": "0.034 0.070 0.021"}, "isotropic_coupling_MHz": {"r²SCAN": 598, "LAK": 572, "HSE06": 603}, "principal_values_MHz": {"r²SCAN": [546, 549, 698], "LAK": [516, 519, 680], "HSE06": [549, 552, 709]}}, {"nucleus": "¹⁷O of atom 93", "neighbours_(and_how_many_O_each_metal_has)": "Ga at 1.82 Å (3 O), Zn at 2.05 Å (4 O), Zn at 2.15 Å (4 O), In at 2.53 Å (5 O)", "from_the_defect_Å": 2.06, "in_the_perfect_film": "Ga at 1.81 Å (4 O), Zn at 1.88 Å (4 O), Zn at 1.92 Å (4 O)", "moved_from_there_Å": 1.94, "spin_in_s,_p_and_d": {"r²SCAN": "0.004 0.082 0.000", "LAK": "0.005 0.083 0.000", "HSE06": "0.005 0.080 0.000"}, "isotropic_coupling_MHz": {"r²SCAN": -37.3, "LAK": -41.0, "HSE06": -36.4}, "principal_values_MHz": {"r²SCAN": [-21.2, -21.3, -69.5], "LAK": [-25.8, -26.1, -71.2], "HSE06": [-20.4, -20.7, -68.3]}}, {"nucleus": "¹⁷O of atom 140", "neighbours_(and_how_many_O_each_metal_has)": "Ga at 1.84 Å (3 O), Zn at 1.89 Å (4 O), Ga at 1.91 Å (4 O)", "from_the_defect_Å": 2.87, "in_the_perfect_film": "Ga at 1.85 Å (4 O), Ga at 1.89 Å (4 O), Zn at 1.89 Å (4 O)", "moved_from_there_Å": 0.1, "spin_in_s,_p_and_d": {"r²SCAN": "0.006 0.058 0.000", "LAK": "0.006 0.058 0.000", "HSE06": "0.006 0.055 0.000"}, "isotropic_coupling_MHz": {"r²SCAN": -53.6, "LAK": -56.3, "HSE06": -53.9}, "principal_values_MHz": {"r²SCAN": [-41.5, -42.1, -77.3], "LAK": [-44.8, -45.4, -78.6], "HSE06": [-42.1, -42.7, -76.9]}}, {"nucleus": "⁶⁹Ga of atom 45", "neighbours": "O at 1.85, 1.86, 1.88 and 1.91 Å; nearest metal Ga at 3.00 Å", "from_the_defect_Å": 4.52, "in_the_perfect_film": "O at 1.85, 1.86, 1.89 and 1.89 Å; nearest metal Ga at 2.99 Å", "moved_from_there_Å": 0.03, "spin_in_s,_p_and_d": {"r²SCAN": "0.003 0.004 0.002", "LAK": "0.003 0.004 0.002", "HSE06": "0.003 0.004 0.002"}, "isotropic_coupling_MHz": {"r²SCAN": 53.9, "LAK": 50.7, "HSE06": 48.9}, "principal_values_MHz": {"r²SCAN": [49.8, 50.4, 61.6], "LAK": [46.5, 46.9, 58.8], "HSE06": [44.9, 45.3, 56.4]}}, {"nucleus": "¹¹⁵In of atom 16", "neighbours": "O at 2.06, 2.06, 2.21, 2.23 and 2.23 Å; nearest metal Zn at 3.14 Å", "from_the_defect_Å": 5.02, "in_the_perfect_film": "O at 2.06, 2.06, 2.21, 2.21 and 2.24 Å; nearest metal Zn at 3.15 Å", "moved_from_there_Å": 0.05, "spin_in_s,_p_and_d": {"r²SCAN": "0.002 0.002 0.001", "LAK": "0.001 0.002 0.001", "HSE06": "0.001 0.001 0.001"}, "isotropic_coupling_MHz": {"r²SCAN": 44.8, "LAK": 36.0, "HSE06": 38.3}, "principal_values_MHz": {"r²SCAN": [42.2, 42.7, 49.5], "LAK": [33.2, 33.6, 41.1], "HSE06": [35.9, 36.2, 42.8]}}], "ESR_pattern's_standard_deviation_mT": {"whole": {"r²SCAN": 42.3, "LAK": 42.0, "HSE06": 44.0}, "without_the_nucleus_that_adds_most": {"r²SCAN": 24.7, "LAK": 23.5, "HSE06": 24.7}}, "run_times": ["r²SCAN single point with spin, and hyperfine couplings, in VASP (167 atoms): 2,166 s on 16 vCPUs (Intel Xeon).", "LAK single point with spin, and hyperfine couplings, in VASP (167 atoms): 1,614 s on 16 vCPUs (Intel Xeon).", "HSE06 single point with spin, and hyperfine couplings, in VASP (167 atoms): 4,438 s on 32 vCPUs (AMD EPYC)."]}